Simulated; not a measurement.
{"layers_of": "C2H5", "formula": "C2H5", "series": "Only the coverage changes.", "face": "IrAl(110)", "about": "Part of a network of reactions for the thermal atomic layer deposition of IrAl on itself. The slab was cut from the crystal at rev-vdW-DF2's lattice (a = 3.006 Å), and is 6.5 Å thick, with its lowest 50% of atoms held and Al and Ir outermost. In rev-vdW-DF2 it had the lowest surface energy, by only 1 to 3%, of 8 endings of 5 low-index faces that aren't polar, each in its smallest cell, at chemical potentials midway between those of the film's equilibria with its two neighbouring solids. In rev-vdW-DF2's tests of this slab with Cl, CO and an adatom, a finer k-mesh than the energies' moved an energy of adsorption by up to 0.04 eV (2.2%), a wider cell (where the site was the same) by 0.02 eV (1.0%), and more held layers by 0.08 eV (4.1%), where the percentages are of those energies' mean size.", "method": "Plane-wave PAW DFT in our DFT code. rev-vdW-DF2 made the structures and vibrations, from starts that learned potentials proposed, and r²SCAN+rVV10, optB88-vdW and RPBE are single points on those structures. optB88-vdW is close kin to rev-vdW-DF2, so their agreement shows little. RPBE has no dispersion, so it binds large fragments too weakly, to the slab and to each other. A star marks what is adsorbed. Energies are electronic, with no zero-point energy unless they say so. PET-MAD ran with D3 dispersion. The slab is Al32Ir32, with its lowest 32 atoms held, in a cell of 1.02 nm² by 25 Å, with a dipole correction. Its k-mesh is 2×2 shifted for structures and 3×3 for energies, which are extrapolated from a Gaussian smearing of 0.2 eV. Each energy had a search for lower electronic states. rev-vdW-DF2's also tested for a magnet, and the other methods have spin only where it found one. Each layer is the lowest that was found with every copy whole and touching the slab, and with no atom of the slab over about 1.8 Å from its site. It has to repeat with the cell, so an order that doesn't fit is missed. Copies may not come within bonding distance, of about 1.25 single bonds, except by metal, Si or B atoms, or as bare P. Nothing here tests a layer against breaking up, or against a compound of the film.", "known_errors": ["Against 9 binding energies of H, O and small molecules on Ru, Rh and Ir, derived from measurements, the mean absolute error was 0.33 eV (29% of the mean size) in rev-vdW-DF2, 0.49 (43%) in r²SCAN+rVV10, 0.33 (29%) in optB88-vdW and 0.29 (25%) in RPBE. In rev-vdW-DF2, all of them were too strong. RPBE's error is mostly that of NH₃ and two alkanes, which it binds too weakly or not at all. In rev-vdW-DF2, 7 differences between them of over 0.2 eV (0.61 on average) were 25% off, and 100% had the right sign. So rev-vdW-DF2 missed our pass mark (0.2 eV and 25%, with differences under 50% off and 85% right in sign). Trends between faces are barely tested. No measured case had a halogen, a precursor or a large ligand, or was on Mo or a compound.", "Against the 7 densest layers seen in vacuum on Ru and Rh, the mean absolute error was 0.10 of a layer (17% of the mean size) in rev-vdW-DF2, 0.14 (23%) in r²SCAN+rVV10, 0.10 (17%) in optB88-vdW and 0.08 (14%) in RPBE. Ours end where one more molecule binds by under 30 kT, partly at assumed temperatures, and Cl's and Br's were 56% and 31% too dense in rev-vdW-DF2, though slow sticking may limit the measured ones. Against 2 measured falls of binding with coverage on Ru, the mean absolute error was 0.18 eV (41% of the mean size) in rev-vdW-DF2, 0.15 (34%) in r²SCAN+rVV10, 0.18 (40%) in optB88-vdW and 0.07 (16%) in RPBE. So rev-vdW-DF2 met our pass mark (20% in the layers, and 0.2 eV and 50% in the falls). No measured case was of a large ligand, or on Mo or a compound.", "For 42 random fragments and faces, a search twice as long from another seed differed by 0.010 eV a copy on average over 216 counts (4% of their mean change with coverage), and 0.24 at worst, where no atom of the slab had moved by over 0.8 Å. Where one had, it was 0.037 eV a copy on average over 69 counts (11% of their mean change with coverage), and 0.23 at worst.", "In 54 random cases with no spin in the narrower cells, VASP's r²SCAN+rVV10 gave the changes in a copy's mean energy with coverage within 0.011 eV of this program's on average (2.4% of their mean size), and 0.05 eV at worst."], "search": "At each count the learned potential PET-MAD began 80 to 112 relaxations, of ordered and random arrangements and of changes to the lowest. Another learned potential also ranked the lowest, with short anneals. DFT relaxed up to 5 of each count, and a lower one may exist.", "reaction": "2 CH4(g) → C2H5* + 1.5 H2(g)", "how_to_read": "A further copy's energy is the mean for those added since the row before. Structures have z from the clean slab's highest atom, and leave out H. Distances between copies leave out H.", "clean_face_in_rev-vdW-DF2": {"sides_Å": [[10.41, 0.0], [-3.47, 9.82]], "repeats_of_its_smallest_cell": 8, "work_function_eV": 5.22, "highest_atoms_Å": "Al 6.94 6.14 -2.25; Al 1.74 6.14 -2.25; Al 5.21 3.68 -2.25; Al 8.68 1.23 -2.25; Al 0.00 3.68 -2.25; Al 3.47 1.23 -2.25; Al 3.47 8.59 -2.25; Al -1.74 8.59 -2.25; Ir 4.34 6.14 -2.33; Ir -0.87 6.14 -2.33; Ir 2.60 3.68 -2.33; Ir 6.08 1.23 -2.33; Ir 7.81 3.68 -2.33; Ir 0.87 1.23 -2.33; Ir 0.87 8.59 -2.33; Ir 6.08 8.59 -2.33; Al 5.21 7.36 0.00; Al 0.00 7.36 0.00; Al 3.47 4.91 0.00; Al 6.94 2.45 0.00; Al -1.73 4.91 0.00; Al 1.74 2.45 0.00; Al 5.21 0.00 0.00; Al 0.00 0.00 0.00; Ir 6.08 4.91 -0.25; Ir 0.87 4.91 -0.25; Ir 4.34 2.45 -0.24; Ir 7.81 0.00 -0.24; Ir -0.87 2.45 -0.24; Ir 2.60 0.00 -0.24; Ir 2.60 7.36 -0.25; Ir -2.60 7.36 -0.25"}, "layers": [{"copies": 1, "per_nm²": 1.0, "each_further_copy_eV": {"rev-vdW-DF2": 1.03, "r²SCAN+rVV10": 1.11, "optB88-vdW": 1.02, "RPBE": 1.71, "range": "0.69 eV, 57% of their mean size (0.09 eV without RPBE)", "signs": "agree"}, "in_rev-vdW-DF2": {"copies_by_their_bonds": {"C to 1 Ir": 1}, "bonds_to_the_slab_Å": {"C–Ir": "2.19"}, "mean_bader_charge_e": -0.17, "work_function_eV": 4.99, "largest_move_of_a_slab_atom_Å": 0.16, "structure_Å": "C -2.73 7.35 2.10; C -1.43 7.61 2.86"}}, {"copies": 2, "per_nm²": 2.0, "each_further_copy_eV": {"rev-vdW-DF2": 0.97, "r²SCAN+rVV10": 1.05, "optB88-vdW": 0.95, "RPBE": 1.72, "range": "0.77 eV, 66% of their mean size (0.10 eV without RPBE)", "signs": "agree"}, "mean_of_all_copies_eV": {"rev-vdW-DF2": 1.0, "r²SCAN+rVV10": 1.08, "optB88-vdW": 0.99, "RPBE": 1.72}, "in_rev-vdW-DF2": {"copies_by_their_bonds": {"C to 1 Ir": 2}, "bonds_to_the_slab_Å": {"C–Ir": "2.18"}, "to_the_nearest_other_copy_Å": "3.93", "mean_bader_charge_e": -0.18, "work_function_eV": 4.81, "largest_move_of_a_slab_atom_Å": 0.16, "structure_Å": "C 2.59 -0.07 2.10; C 3.93 0.08 2.80; C 7.80 -0.08 2.10; C 9.14 0.09 2.81"}}, {"copies": 3, "per_nm²": 2.9, "each_further_copy_eV": {"rev-vdW-DF2": 0.99, "r²SCAN+rVV10": 1.05, "optB88-vdW": 0.96, "RPBE": 1.73, "range": "0.77 eV, 65% of their mean size (0.09 eV without RPBE)", "signs": "agree"}, "mean_of_all_copies_eV": {"rev-vdW-DF2": 0.99, "r²SCAN+rVV10": 1.07, "optB88-vdW": 0.98, "RPBE": 1.72}, "in_rev-vdW-DF2": {"copies_by_their_bonds": {"C to 1 Ir": 3}, "bonds_to_the_slab_Å": {"C–Ir": "2.18 to 2.19"}, "to_the_nearest_other_copy_Å": "3.93 to 3.94", "mean_bader_charge_e": -0.19, "work_function_eV": 4.66, "largest_move_of_a_slab_atom_Å": 0.16, "structure_Å": "C -2.72 7.33 2.09; C -1.42 7.62 2.84; C 4.30 2.40 2.09; C 4.05 3.73 2.81; C 2.58 7.32 2.10; C 2.37 8.65 2.81"}}, {"copies": 4, "per_nm²": 3.9, "each_further_copy_eV": {"rev-vdW-DF2": 1.03, "r²SCAN+rVV10": 1.14, "optB88-vdW": 0.98, "RPBE": 1.79, "range": "0.81 eV, 66% of their mean size (0.16 eV without RPBE)", "signs": "agree"}, "mean_of_all_copies_eV": {"rev-vdW-DF2": 1.0, "r²SCAN+rVV10": 1.09, "optB88-vdW": 0.98, "RPBE": 1.74}, "in_rev-vdW-DF2": {"copies_by_their_bonds": {"C to 1 Ir": 4}, "bonds_to_the_slab_Å": {"C–Ir": "2.18 to 2.19"}, "to_the_nearest_other_copy_Å": "3.95 to 4.08", "mean_bader_charge_e": -0.2, "work_function_eV": 4.53, "largest_move_of_a_slab_atom_Å": 0.16, "structure_Å": "C -2.73 7.35 2.10; C -1.44 7.66 2.85; C 4.32 2.39 2.10; C 4.03 3.70 2.83; C 2.59 7.31 2.10; C 2.40 8.64 2.82; C -0.92 2.40 2.10; C -1.76 3.46 2.82"}}, {"copies": 5, "per_nm²": 4.9, "each_further_copy_eV": {"rev-vdW-DF2": 1.05, "r²SCAN+rVV10": 1.04, "optB88-vdW": 1.04, "RPBE": 2.21, "range": "1.17 eV, 88% of their mean size (0.01 eV without RPBE)", "signs": "agree"}, "mean_of_all_copies_eV": {"rev-vdW-DF2": 1.01, "r²SCAN+rVV10": 1.08, "optB88-vdW": 0.99, "RPBE": 1.83}, "in_rev-vdW-DF2": {"copies_by_their_bonds": {"C to 1 Ir": 5}, "bonds_to_the_slab_Å": {"C–Ir": "2.17 to 2.20"}, "to_the_nearest_other_copy_Å": "3.31 to 3.86", "mean_bader_charge_e": -0.2, "work_function_eV": 4.39, "largest_move_of_a_slab_atom_Å": 0.2, "structure_Å": "C 0.93 4.88 2.09; C 0.69 3.54 2.79; C 4.13 9.89 2.08; C 3.73 8.60 2.81; C -2.01 7.49 2.02; C -2.84 8.42 2.89; C 4.25 2.24 2.09; C 3.79 0.94 2.74; C 6.14 4.96 2.12; C 7.22 4.15 2.83"}}, {"copies": 6, "per_nm²": 5.9, "each_further_copy_eV": {"rev-vdW-DF2": 1.17, "r²SCAN+rVV10": 1.23, "optB88-vdW": 1.14, "RPBE": 2.38, "range": "1.24 eV, 84% of their mean size (0.09 eV without RPBE)", "signs": "agree"}, "mean_of_all_copies_eV": {"rev-vdW-DF2": 1.04, "r²SCAN+rVV10": 1.1, "optB88-vdW": 1.02, "RPBE": 1.92}, "in_rev-vdW-DF2": {"copies_by_their_bonds": {"C to 1 Ir": 6}, "bonds_to_the_slab_Å": {"C–Ir": "2.18"}, "to_the_nearest_other_copy_Å": "3.35 to 3.44", "mean_bader_charge_e": -0.2, "work_function_eV": 4.36, "largest_move_of_a_slab_atom_Å": 0.19, "structure_Å": "C 3.86 10.09 2.03; C 4.89 9.54 3.01; C 4.28 2.09 2.06; C 3.07 2.59 2.83; C -0.66 2.73 2.08; C -0.19 4.05 2.69; C 5.59 5.18 2.03; C 6.62 4.63 3.01; C -2.40 7.64 2.08; C -1.93 8.96 2.69; C 2.55 7.00 2.06; C 1.33 7.50 2.83"}}, {"copies": 7, "per_nm²": 6.8, "each_further_copy_eV": {"rev-vdW-DF2": 2.53, "r²SCAN+rVV10": 2.5, "optB88-vdW": 2.58, "RPBE": 3.87, "range": "1.37 eV, 48% of their mean size (0.08 eV without RPBE)", "signs": "agree"}, "mean_of_all_copies_eV": {"rev-vdW-DF2": 1.25, "r²SCAN+rVV10": 1.3, "optB88-vdW": 1.24, "RPBE": 2.2}, "in_rev-vdW-DF2": {"copies_by_their_bonds": {"C to 1 Ir": 7}, "bonds_to_the_slab_Å": {"C–Ir": "2.15 to 2.22"}, "to_the_nearest_other_copy_Å": "3.13 to 3.21", "mean_bader_charge_e": -0.24, "work_function_eV": 4.2, "largest_move_of_a_slab_atom_Å": 0.2, "structure_Å": "C 3.86 10.32 2.00; C 4.77 9.72 3.07; C 3.59 2.96 1.88; C 4.28 2.51 3.20; C -1.65 6.67 1.75; C -2.23 7.07 3.13; C -1.00 2.94 2.00; C 0.05 3.83 2.65; C 6.18 4.80 2.01; C 5.31 5.77 2.81; C 2.81 -0.10 2.01; C 1.60 0.34 2.82; C 2.31 7.57 2.09; C 1.82 6.53 3.08"}}, {"copies": 8, "per_nm²": 7.8, "each_further_copy_eV": {"rev-vdW-DF2": 2.59, "r²SCAN+rVV10": 2.79, "optB88-vdW": 2.51, "RPBE": 3.82, "range": "1.31 eV, 45% of their mean size (0.28 eV without RPBE)", "signs": "agree"}, "mean_of_all_copies_eV": {"rev-vdW-DF2": 1.42, "r²SCAN+rVV10": 1.49, "optB88-vdW": 1.4, "RPBE": 2.4}, "in_rev-vdW-DF2": {"copies_by_their_bonds": {"C to 1 Ir": 8}, "bonds_to_the_slab_Å": {"C–Ir": "2.19"}, "to_the_nearest_other_copy_Å": "3.08", "mean_bader_charge_e": -0.23, "work_function_eV": 4.36, "largest_move_of_a_slab_atom_Å": 0.14, "structure_Å": "C 2.10 7.72 1.97; C 2.88 7.17 3.16; C -2.09 7.00 1.96; C -2.87 7.55 3.16; C 4.85 2.09 1.96; C 4.08 2.64 3.16; C 1.38 4.55 1.96; C 0.60 5.10 3.16; C 4.85 9.46 1.96; C 4.07 10.01 3.16; C 9.04 2.81 1.96; C 9.83 2.26 3.16; C 5.57 5.27 1.96; C 6.35 4.72 3.16; C 2.10 0.36 1.96; C 2.88 -0.19 3.16"}}, {"copies": 9, "per_nm²": 8.8, "each_further_copy_eV": {"rev-vdW-DF2": 4.23, "r²SCAN+rVV10": 4.09, "optB88-vdW": 4.34, "RPBE": 5.86, "range": "1.77 eV, 38% of their mean size (0.25 eV without RPBE)", "signs": "agree"}, "mean_of_all_copies_eV": {"rev-vdW-DF2": 1.73, "r²SCAN+rVV10": 1.78, "optB88-vdW": 1.73, "RPBE": 2.79}, "in_rev-vdW-DF2": {"copies_by_their_bonds": {"C to 1 Ir": 7, "C to 1 Al and 1 Ir; H to 1 Al (×2)": 1, "C to 1 Al and 1 Ir; H to 1 Al": 1}, "bonds_to_the_slab_Å": {"C–Al": "2.26 to 2.54", "C–Ir": "2.17 to 2.25", "H–Al": "1.87 to 2.01"}, "to_the_nearest_other_copy_Å": "2.72 to 3.04", "mean_bader_charge_e": -0.25, "work_function_eV": 4.1, "largest_move_of_a_slab_atom_Å": 0.24, "structure_Å": "C 0.30 9.03 1.72; C 0.03 9.22 3.23; C 8.78 3.06 1.90; C 9.27 2.70 3.32; C 4.63 2.30 2.08; C 3.88 2.99 3.25; C 8.09 7.05 2.01; C 7.23 7.63 3.16; C 1.08 4.83 2.08; C 0.30 5.52 3.19; C 8.06 -0.04 2.06; C 7.13 0.46 3.16; C 2.74 7.36 2.09; C 3.50 6.83 3.31; C 5.72 5.17 1.99; C 6.46 4.64 3.22; C 1.23 0.18 1.68; C 1.40 1.45 2.45"}}, {"copies": 10, "per_nm²": 9.8, "each_further_copy_eV": {"rev-vdW-DF2": 4.68, "r²SCAN+rVV10": 4.7, "optB88-vdW": 4.78, "RPBE": 6.24, "range": "1.56 eV, 31% of their mean size (0.10 eV without RPBE)", "signs": "agree"}, "mean_of_all_copies_eV": {"rev-vdW-DF2": 2.03, "r²SCAN+rVV10": 2.07, "optB88-vdW": 2.03, "RPBE": 3.13}, "in_rev-vdW-DF2": {"copies_by_their_bonds": {"C to 1 Ir": 6, "C to 1 Al and 1 Ir; H to 1 Al": 2, "C to 1 Al and 1 Ir; H to 1 Al (×2)": 1, "C to 1 Ir; H to 1 Al": 1}, "bonds_to_the_slab_Å": {"C–Al": "2.31 to 2.50", "C–Ir": "2.16 to 2.26", "H–Al": "1.86 to 2.02"}, "to_the_nearest_other_copy_Å": "2.70 to 3.03", "mean_bader_charge_e": -0.27, "work_function_eV": 3.91, "largest_move_of_a_slab_atom_Å": 0.39, "structure_Å": "C 6.64 0.71 1.73; C 6.96 0.56 3.23; C -2.08 6.59 1.90; C -2.49 7.04 3.32; C 1.66 1.21 1.82; C 1.71 0.89 3.32; C 2.59 7.30 2.00; C 3.34 6.76 3.24; C 8.91 3.02 1.97; C 9.42 2.69 3.39; C 5.75 5.10 1.99; C 6.39 4.46 3.23; C -0.16 8.79 1.98; C 0.53 9.10 3.33; C 4.26 2.47 2.10; C 3.64 3.16 3.32; C 1.12 4.68 2.02; C 0.48 5.33 3.25; C 5.12 8.66 1.68; C 6.19 9.34 2.47"}}], "denser_layers": "The search stopped once further copies bound over 3.5 eV more weakly than a lone one on PET-MAD. Beyond 9 in the cell further copies bind over 3.5 eV more weakly than a lone one in rev-vdW-DF2, so those rows are forced packings. A real layer may saturate well before that.", "whether_the_methods_agree_on_further_copies": {"margin_eV": 0.05, "on_each_member's_sign": {"agree": 10, "disagree": 0}, "on_each_pair's_order": {"agree": 34, "disagree": 3, "too_close_to_tell": 8}}, "run_times": ["a search for a fragment's layers with the learned potential PET-MAD (134 atoms): 3,719 s on 16 vCPUs (AMD EPYC).", "anneals by molecular dynamics, and relaxations with a learned potential, and not DFT, 10 runs (71 to 134 atoms): 82 to 128 s each on one shared H100.", "relaxations with a learned potential, and not DFT, 10 runs (71 to 134 atoms): 2 to 3 s each on one shared H100.", "rev-vdW-DF2 relaxation of a slab in our DFT code, 43 runs (64 to 134 atoms): 18 to 223 s each on 16 vCPUs (AMD EPYC, Intel Xeon).", "rev-vdW-DF2 single point on a slab in our DFT code, with a search for lower electronic states, 12 runs (64 to 134 atoms): 13 to 424 s each on 16 vCPUs (AMD EPYC, Intel Xeon).", "r²SCAN+rVV10 single point on a slab in our DFT code, with a search for lower electronic states, 11 runs (64 to 134 atoms): 79 to 174 s each on 16 vCPUs (AMD EPYC).", "optB88-vdW single point on a slab in our DFT code, with a search for lower electronic states, 11 runs (64 to 134 atoms): 30 to 68 s each on 16 vCPUs (AMD EPYC).", "RPBE single point on a slab in our DFT code, with a search for lower electronic states, 11 runs (64 to 134 atoms): 19 to 52 s each on 16 vCPUs (AMD EPYC)."]}